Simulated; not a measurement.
{"formula": "TiICl2", "space_group": "P-1", "property": "effective masses", "method": {"name": "r²SCAN+U+rVV10 without spin–orbit coupling or phonons, as the bare bands' conductivity masses, averaged over each edge's carriers at 300 K", "program": "The DFT code and BoltzTraP2 26.3.1"}, "notes": ["A carrier's mass is the harmonic mean over directions.", "The distance to the next band is the least at one k-point, among the states within 0.1 eV of the edge.", "A density-of-states mass is that of one band with both spins which would hold as many carriers.", "Spin–orbit coupling on its heavy atoms can change the masses markedly.", "The moments are held in their order, which a real crystal may have lost at 300 K. Another order, even of nearly the same energy, can halve or double a heavy mass.", "These masses can depend strongly on the U, and with the same U two codes differed by a quarter in one of our tests. Real carriers in such a crystal may hop as small polarons, which are left out.", "Coordinates of k are in the reciprocal axes of the conventional cell.", "The remaining notes are on the crystal's structure and ground state.", "In our tests on five chlorides and bromides, the gap in r²SCAN with a U was up to 1.5 eV too narrow.", "r²SCAN+U+rVV10 can choose the wrong magnetic order, or give one to a crystal that really has none.", "A U can give moments to a compound with one d electron that really has none, as it does the metal SrVO₃, and VO₂, whose ions really pair."], "caution": "Some of these results are doubtful; see the notes after them.", "structure": {"cell": {"a": 6.17, "b": 6.722, "c": 7.315, "alpha": 63.55, "beta": 66.81, "gamma": 62.92}, "sites": [["Ti", "2i", 0.1685, 0.1631, 0.5002], ["I", "2i", 0.2449, 0.5941, 0.2459], ["Cl", "2i", 0.0613, 0.7921, 0.7205], ["Cl", "2i", 0.4362, 0.0526, 0.7167]], "relaxed_in": "r²SCAN+U+rVV10 (U = 1.4 eV on Ti)", "starting_structure": "a calculated one, made by putting other elements into a structure from the Materials Project or the Crystallography Open Database and relaxing it with the learned potential PET-OMat"}, "values": {"electron_mass_mₑ": 5.8, "electron_masses_by_direction_mₑ": {"at 11° from b": 3.6, "at 14° from the normal to the bc plane": 5.1, "at 6° from the normal to the ab plane": 25}, "electron_mass_within_layers_mₑ": 4.2, "electron_density_of_states_mass_mₑ": 6.0, "effective_density_of_conduction_states_at_300_K_per_cm3": 3.7e+20, "conduction_bottom_at": "near k = (0.25, −0.39, 0.02)", "distance_to_the_next_conduction_band_of_its_spin_eV": 0.03, "distance_to_the_conduction_bottom_of_the_other_spin_eV": 0.6, "hole_mass_mₑ": 5.1, "hole_masses_by_direction_mₑ": {"at 20° from [1−10]": 3.4, "at 9° from [11−1]": 4.6, "at 14° from [101]": 12}, "hole_mass_within_layers_mₑ": 4.6, "hole_density_of_states_mass_mₑ": 4.6, "effective_density_of_valence_states_at_300_K_per_cm3": 2.5e+20, "valence_top_at": "near k = (0.62, 0.31, 0.13)", "distance_to_the_next_valence_band_of_its_spin_eV": 0.0, "distance_to_the_valence_top_of_the_other_spin_eV": 0.67}, "ground_state": {"method": "r²SCAN+U+rVV10", "program": "dft", "energy_above_hull_meV_per_atom": 9, "magnetic_order": "ferromagnetic", "kind_of_order_is_decided_in_this_method": false}, "notes_on_the_results": {"notes": ["The remaining notes are on the crystal's structure and ground state.", "The magnetic order is undecided, since the lowest states are too close to rank with confidence.", "The gap depends on the order: in r²SCAN+U+rVV10 and on the same k-points, another state, with opposed spins and no net moment, has a gap that is 0.07 eV wider."], "on_the_method": {"known_error": "We have no test on magnets or on bands as narrow as its electrons' and holes', whose masses depend strongly on the functional and the U, and whose real carriers often hop as small polarons."}}, "run_times": {"this_property": ["r²SCAN+U+rVV10 single point with band energies, 6 runs (8 atoms, 256 k-points, spin-polarised): from 22 s (bands at 96 k-points) to 1.9 min (bands at 320 k-points) on 16 vCPUs, summing to 6.2 min.", "BoltzTraP2, band interpolation and Boltzmann transport (8 atoms, 6 bands, 467 irreducible k-points): 15 s on 4 vCPUs (AMD EPYC).", "Together these used 1.7 vCPU-hours."]}}